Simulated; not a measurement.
{"formula": "Li2CaThS4", "space_group": "P2/m", "property": "orbital make-up of the electronic states", "method": {"name": "r²SCAN, with Löwdin's projections of the states", "program": "our DFT code", "known_error": "In our tests on 61 crystals, our DFT code and VASP agreed within 0.05 eV on a centre and 1 point on a share nine times in ten, but another choice of orbitals often changes a share by 10 to 60% of itself, and typically moves a centre by 0.1 eV, or by 0.3 for an early metal's d and 0.7 for a metal's p."}, "notes": ["Our DFT code projects the states on free atoms' orbitals, made orthogonal by Löwdin's method, and our own script averages over energy, so counts and shares are approximate.", "A shell's centre is the mean energy of the middle 80% of its filled states, over all its element's atoms, and its marks are the means around their 10% and 90% points. Its count includes its share of the bonds, so a formally empty shell has one too.", "Energies are from the valence-band top, and states are counted down to −12 eV, or −17 for Th 6d and S 3p. A shell may have gaps between its marks, so its centre is a mean and needn't be a level. Weight in a distant band can pull a mark far out, and the centre too.", "The shares of the highest filled and the lowest empty state are means over any states that are degenerate with them. Those within 0.3 eV can differ, since a flatter band nearby can outweigh that state.", "In reality the 5f states of Th are much changed by spin–orbit coupling and by correlation, which are left out, so their figures are only a rough guide.", "The rest of the states lies in shells that aren't named, such as most elements' outer s, or in no orbital, as between the atoms. Most metals' empty p shells aren't projected on, so their neighbours' counts and shares take in part of that weight.", "The empty d shell of Ca is projected on for the shares, and not for the counts.", "The d shells of Ca and Th are wide enough to take in part of the neighbours' states, so their weight in the filled states can be too high.", "The f shell of Th is empty in the free atom, so its count is mixed in from other states, and its weight in the filled states depends much on the projection.", "r²SCAN puts the empty f levels of Th too low, so their share of the lowest empty states can be too high.", "These states are calculated without spin–orbit coupling, which would split Th 5f and Th 6d.", "The remaining notes are on the crystal's structure and ground state.", "The gap in r²SCAN is typically 20 to 30% too narrow, by our tests."], "values": {"filled_shells": {"Th 6d": {"electrons_per_atom": 2.3, "centre_eV": null, "lower_mark_eV": null, "upper_mark_eV": -1.1}, "Th 5f": {"electrons_per_atom": 0.7, "centre_eV": -1.1, "lower_mark_eV": -4.5, "upper_mark_eV": -0.3}, "S 3p": {"electrons_per_atom": 5.0, "centre_eV": -1.49, "lower_mark_eV": -2.8, "upper_mark_eV": -0.4}}, "shares_within_0.3_eV_of_the_valence_band_top_percent": {"S 3p": 90, "Th 5f": 4, "Ca 3d": 2, "Th 6d": 1, "the rest": 3}, "shares_within_0.3_eV_of_the_conduction_band_bottom_percent": {"Th 6d": 69, "S 3p": 11, "Ca 3d": 6, "Th 5f": 5, "the rest": 10}, "shares_of_the_highest_filled_state_percent": {"S 3p": 90, "Th 5f": 7, "the rest": 2}, "shares_of_the_lowest_empty_state_percent": {"Th 6d": 71, "Ca 3d": 10, "S 3p": 10, "the rest": 10}}, "structure": {"cell": {"a": 6.562, "b": 4.075, "c": 6.904, "beta": 109.43}, "sites": [["Li", "1a", 0, 0, 0], ["Li", "1f", 0, 0.5, 0.5], ["Ca", "1e", 0.5, 0.5, 0], ["Th", "1g", 0.5, 0, 0.5], ["S", "2m", 0.2488, 0, 0.7477], ["S", "2n", 0.2454, 0.5, 0.2574]], "relaxed_in": "r²SCAN", "starting_structure": "a calculated one from the Alexandria database"}, "ground_state": {"method": "r²SCAN", "program": "our DFT code", "energy_above_hull_meV_per_atom": 44, "magnetic_order": "none"}, "notes_on_the_results": {"notes": ["Part of Th 6d lies far down, among the s bands, which pull its lower mark down to −11.3 eV, and can pull its centre too, which comes out at −3.42 eV, so neither is given as a value."]}, "run_times": {"this_property": ["Our DFT code, r²SCAN single point with density of states, 2 runs (8 atoms, 96 k-points, 1,134-point k-mesh for the density of states): 16 to 21 s each on 16 vCPUs (Intel Xeon).", "Of these, the runs added for the analysis of the shells (methods run: r²SCAN) used 4.3 vCPU-minutes.", "Of these, the runs added for the analysis of the band edges (methods run: r²SCAN) used 5.6 vCPU-minutes.", "A calculation may also rest on runs that weren't added for it."]}}